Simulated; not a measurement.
{"property": "core-level binding energies and their shifts (XPS)", "surface": "β-Si₃N₄(0001) with 6.0 NH₂ and 6.0 NH per nm²", "species": "What this step leaves on the surface.", "step": "First ligand exchange, on β-Si₃N₄(0001) with 6.0 NH₂ and 6.0 NH per nm²: WF₆ binds at N–H and loses F as HF", "equation": "N–H* + WF₆ → N–WF₅* + HF", "notation": "A star marks what is bound to the surface.", "molecules": ["WF₆, tungsten hexafluoride", "HF, hydrogen fluoride"], "structure_from": "r²SCAN+rVV10 in our DFT code relaxed it, after a search with a learned potential. In that functional the step's energy is -0.61 eV, where a negative one is downhill. That doesn't show that the step occurs, and the product may have lower forms.", "series": ["Core levels after a step on several surfaces: WF₆ binds at X–H and loses F as HF, changing the surface", "Core levels after a step on β-Si₃N₄(0001) with 6.0 NH₂ and 6.0 NH per nm²: MF₆ binds at N–H and loses F as HF, changing the central atom M", "Core levels after a step on β-Si₃N₄(0001) with 6.0 NH₂ and 6.0 NH per nm²: WL₆ binds at N–H and loses L as HL, changing the ligand L", "Core levels after a step on β-Si₃N₄(0001) with 6.0 NH₂ and 6.0 NH per nm²: WF₆ loses one F after another, the first as it arrives from the gas, changing the number of ligands already lost"], "slab": "The slab was cut from the bulk crystal, with five atomic planes. Its lowest layers are held at the bulk's places, and their cut bonds are capped with H. Its top was annealed with the learned potential PET-MAD-S 1.6, and r²SCAN+rVV10 then chose among several forms. Here its cell has 45 Si, 69 N, 44 H, W and 5 F in all, on 1.50 nm², which makes 0.67 of the added species per nm². The crystal's own narrow channels run straight through the slab, to its held back.", "definition": "A binding energy is the energy that takes one electron out of that atom's core shell, with the other electrons relaxed and the nuclei held, as in the main line of an X-ray photoelectron spectrum (XPS). It counts from the clean face's vacuum level, with the substrate's own lines held where they are on the clean face, as spectra are aligned in practice. A measured spectrum counts from the sample's Fermi level, and so lies several eV lower, so it's the distances between the lines here, the substrate's included, that compare with one. A shift is this line less the other, so that a positive one is a higher binding energy. Its initial-state part is the change in the depth of the shell's Kohn–Sham level without a hole, and its final-state part is the rest, which is negative where the hole is better screened. Satellites, multiplets and vibrations are left out.", "method": "Plane-wave PAW DFT in VASP 6.6.1, in r²SCAN, HSE06 and PBEsol, all on that one structure, with a cutoff of 450 eV, real-space projectors, Gaussian smearing of 0.05 eV, the Γ point, and the Coulomb kernel cut off across the vacuum. The PAW files are Si_GW, N_GW, H, W_sv_GW and F. Each energy is the difference of two self-consistent total energies, with and without the hole (ΔSCF). The hole is spherical and has no spin, and the rest of the core is frozen. The runs have no spin. The electron leaves the slab. Our own classical correction turns the thin slab, with a hole in every cell, into a thick solid with one hole. It treats the hole as a charge in a layered dielectric (after Komsa and Pasquarello, Phys. Rev. Lett. 110, 095505, 2013), whose permittivity is the slab's own answer to a field in r²SCAN. With a hole the bands' fillings are held, with few or no empty bands, so VASP's warnings of too few bands and of their order are expected. The energy is minimised until a step gains under 3 meV, or for at most 16 steps (twice, if those still gain over 30), in PBEsol from the ground state's orbitals, and then in each other functional from the last one's. That aims at the state which grows out of the ground state, though where the hole pulls an empty level down, electrons can drift into it. Charges are Bader's, from critic2, and count the hole's own. They're only a rough guide to a shift, since a hole makes its atom's basin swell, and the border between two atoms of one element moves easily. So a species' gain of Bader electrons overstates what the hole draws from the slab, most of all where its atom is bonded to the surface. A bond here is a distance within about 0.4 Å of the sum of two covalent radii.", "scale": "The calculation gives only differences, so each functional is made to match one measured line of each element, which no shift depends on: W 4f7/2 at 31.4 eV from the Fermi level in tungsten (as given by the X-Ray Data Booklet), with HSE06 made to match r²SCAN on a smaller cell of it; F 1s at 694.31 eV in HF gas (as given by Beach, 1985); N 1s at 405.52 eV in NH3 gas (as given by Jana and Herbert, 2023); Si 2p3/2 at 107.1 eV in SiH4 gas (our estimate from the 107.3 eV that Ozaki et al., 2016 give for Si 2p, which we take for the doublet's centre).", "known_errors": "Our lab check was on OH, water and small molecules on oxides, half of them on TiO₂. r²SCAN missed 14 measured shifts between two lines of one element in one sample by 0.30 eV on average, or 11% of their mean size (HSE06 by 0.31 eV and PBEsol by 0.29 eV), and by 1.1 at most, and had the right sign in 14 of the 14 of 0.2 eV or more. It missed 4 distances between lines of unlike elements by 0.34 eV on average, or 0.16% (HSE06 by 0.26 eV and PBEsol by 0.53 eV), and by 0.5 at most. That met our own marks. It had no case like this one, with such a species on this sort of substrate, so these values' errors may be larger. A transition metal's own line in a compound is less sure: r²SCAN missed 6 measured shifts of Ti, Cr, Fe and Co between gases by 0.45 eV on average, or 18% (HSE06 by 0.30 eV). The scale of W is set in a metallic crystal, and carries over to other materials less well. On such scales r²SCAN's binding energies of gases were off from measurements by -0.1 to +0.1 eV for Sn, -1.2 to -0.3 eV for Ti, -1.1 to -0.3 eV for Cr, +0.3 to +0.4 eV for Fe and +0.2 to +0.9 eV for Co (at most 0.3%), and no other element was tested. A distance between such a line and another element's has that error too, and shifts between like compounds should be surer. On the molecules by which we chose the PAW files, r²SCAN's shifts differed on average from those of all-electron PySCF, whose whole core relaxes, by 0.07 eV for W (1%; 4 molecules; 0.03 eV in the final-state part alone), 0.03 eV for F (3%; 8 molecules; 0.01 eV in the final-state part alone), 0.04 eV for N (1%; 8 molecules; 0.02 eV in the final-state part alone) and 0.18 eV for Si (7%; 6 molecules; 0.11 eV in the final-state part alone). In tests on a few insulators and semiconductors, a line moved by 0.03 eV on average and 0.16 at most with the holes twice as far apart, at the same coverage (21 holes, in PBEsol); by 0.03 eV on average and 0.10 at most with a thicker slab (9 holes, in PBEsol); by 0.01 eV on average and 0.08 at most with a finer k-mesh (15 holes, in PBEsol); by 0.03 eV on average and 0.13 at most with a cutoff of 600 eV and exact projectors (9 holes, in r²SCAN). Between our thin slabs of one compound, the distance of the substrate's own lines from each other varies by up to about 0.4 eV (0.7 in SrTiO₃). No shift of a surface species from a free molecule was checked against measurements, and such a one also has the error of the face's vacuum level. The lines are for this coverage, and include the field of the species in the other cells. In three PBEsol tests outside metals, a quarter of the coverage moved a line by 0.14 to 0.37 eV, or 14 to 27% of the species' change to the vacuum level. A line also depends on its structure: bonds 0.02 Å shorter moved one molecule's Hf 4f by 0.22 eV.", "doubts_on_the_structure": ["Each line's atom is described by its bonds in the structure that was used."], "substrate": {"about": "Its own lines are of a hole on one atom near the clean slab's middle, which is only 4 Å under its outermost atoms, moved by their initial-state shifts to the mean of that element's atoms there.", "binding_energy_eV": {"Si 2p3/2": {"r²SCAN": 104.67, "HSE06": 104.68, "PBEsol": 104.55}, "N 1s": {"r²SCAN": 400.42, "HSE06": 400.44, "PBEsol": 400.55}}, "standard_deviation_of_those_atoms'_levels_in_r²SCAN_eV": {"Si": 0.05, "N": 0.1}, "electronic_permittivity_in_the_slab's_middle_in_r²SCAN": 4.0, "change_of_the_vacuum_level_from_the_clean_face's_in_r²SCAN_eV": 1.98}, "lines": [{"line": "W 4f7/2", "atom": "W1", "which_is": "W in F5W, bonded to 5 F, and to N of the surface", "atoms_like_it_with_itself": 1, "bond_lengths_ang": {"F": [1.88, 1.89, 1.9, 1.9, 1.92], "surface N": [1.79]}, "height_over_the_clean_face's_outermost_heavy_atom_ang": 1.7, "doubt": "Its energy was slow to settle, probably as electrons drifted into a level that the hole pulls down. So every functional's value may include some or all of that transfer, and a measured line may be split, or lie higher. ", "binding_energy_eV": {"r²SCAN": 39.26, "HSE06": 39.67, "PBEsol": 38.78}, "shifts": [{"from": "free WF6's W bonded to 6 F", "eV": {"r²SCAN": -6.61, "HSE06": -6.78, "PBEsol": -6.4}, "initial-state_part_in_r²SCAN_eV": -4.58, "final-state_part_in_r²SCAN_eV": -2.03}], "in_r²SCAN": {"bader_charge_without_and_with_the_hole_e": [3.19, 2.99], "species'_gain_of_bader_electrons_with_the_hole": 0.62, "correction_for_the_hole's_images_already_included_eV": 2.2}}, {"line": "F 1s", "atom": "F2", "which_is": "F in F5W, bonded to W", "atoms_like_it_with_itself": 1, "bond_lengths_ang": {"W": [1.92]}, "height_over_the_clean_face's_outermost_heavy_atom_ang": 3.6, "doubt": "Its energy was slow to settle, probably as electrons drifted into a level that the hole pulls down. So every functional's value may include some or all of that transfer, and a measured line may be split, or lie higher. ", "binding_energy_eV": {"r²SCAN": 687.25, "HSE06": 687.21, "PBEsol": 687.3}, "shifts": [{"from": "free WF6's F bonded to W", "eV": {"r²SCAN": -6.14, "HSE06": -6.24, "PBEsol": -6.05}, "initial-state_part_in_r²SCAN_eV": -4.98, "final-state_part_in_r²SCAN_eV": -1.16}], "in_r²SCAN": {"bader_charge_without_and_with_the_hole_e": [-0.67, 0.04], "species'_gain_of_bader_electrons_with_the_hole": 0.36, "correction_for_the_hole's_images_already_included_eV": 2.48}}, {"line": "F 1s", "atom": "F3", "which_is": "F in F5W, bonded to W", "atoms_like_it_with_itself": 4, "bond_lengths_ang": {"W": [1.9]}, "height_over_the_clean_face's_outermost_heavy_atom_ang": 1.6, "binding_energy_eV": {"r²SCAN": 688.39, "HSE06": 688.35, "PBEsol": 688.41}, "shifts": [{"from": "free WF6's F bonded to W", "eV": {"r²SCAN": -5.0, "HSE06": -5.1, "PBEsol": -4.93}, "initial-state_part_in_r²SCAN_eV": -3.79, "final-state_part_in_r²SCAN_eV": -1.21}], "in_r²SCAN": {"bader_charge_without_and_with_the_hole_e": [-0.67, 0.03], "species'_gain_of_bader_electrons_with_the_hole": 0.23, "range_of_the_like_atoms'_initial-state_shifts_from_this_one_eV": [-0.01, 0.22], "correction_for_the_hole's_images_already_included_eV": 2.28}}, {"line": "N 1s", "atom": "N4", "which_is": "surface N bonded to Si, and to W of the species", "atoms_like_it_with_itself": 1, "bond_lengths_ang": {"Si": [1.7], "species W": [1.79]}, "hydrogen_bonds": ["accepted from N, 1.79 Å from the H"], "height_over_the_clean_face's_outermost_heavy_atom_ang": -0.1, "binding_energy_eV": {"r²SCAN": 400.39, "HSE06": 400.54, "PBEsol": 400.52}, "shifts": [{"from": "the substrate's own line", "eV": {"r²SCAN": -0.03, "HSE06": 0.11, "PBEsol": -0.03}, "initial-state_part_in_r²SCAN_eV": 0.12, "final-state_part_in_r²SCAN_eV": -0.15}], "in_r²SCAN": {"bader_charge_without_and_with_the_hole_e": [-1.58, -1.3], "correction_for_the_hole's_images_already_included_eV": 2.23}}, {"line": "N 1s", "atom": "N5", "which_is": "surface N bonded to 2 H and 2 Si", "atoms_like_it_with_itself": 1, "bond_lengths_ang": {"H": [1.05, 1.05], "Si": [1.81, 1.83]}, "hydrogen_bonds": ["donated to N, 1.96 Å from the H", "donated to N, 1.79 Å from the H"], "height_over_the_clean_face's_outermost_heavy_atom_ang": -1.4, "binding_energy_eV": {"r²SCAN": 402.94, "HSE06": 403.02, "PBEsol": 402.89}, "shifts": [{"from": "the substrate's own line", "eV": {"r²SCAN": 2.52, "HSE06": 2.58, "PBEsol": 2.33}, "initial-state_part_in_r²SCAN_eV": 2.02, "final-state_part_in_r²SCAN_eV": 0.5}], "in_r²SCAN": {"bader_charge_without_and_with_the_hole_e": [-1.83, -1.54], "correction_for_the_hole's_images_already_included_eV": 2.0}}], "agreement_of_the_functionals": {"shifts_whose_sign_they_agree_on": 4, "shifts_whose_sign_they_disagree_on": 0, "other_shifts_within_0.1_eV_of_zero_in_one_or_more": 1, "their_mean_span": "0.22 eV, or 6% of the shifts' mean size"}, "clean_face's_top_atoms'_binding_energies_in_r²SCAN_eV": ["N bonded to 2 H and Si, 0.0 Å deep: 402.16", "N bonded to H and 2 Si, 1.5 Å deep: 400.95", "N bonded to 3 Si, 1.2 Å deep: 400.59", "N bonded to 3 Si, 2.9 Å deep: 400.64"], "structure": {"about": "In Å, with z along the outward normal. The atoms with lines are numbered, and the rest of the species and the slab's nearest atoms follow.", "cell_ang": [[13.158, 0.0, 0.0], [-6.579, 11.395, 0.0], [0.0, 0.0, 23.0]], "atoms": ["W1 0.00 0.00 0.00", "F2 -0.11 0.29 1.89", "F3 -1.07 1.56 -0.15", "N4 -0.03 -0.33 -1.76", "N5 1.89 1.06 -3.13", "F -1.56 -1.05 0.27", "F 1.54 1.11 -0.05", "F 1.12 -1.46 0.42", "H 1.70 1.94 -2.60", "H 1.44 0.35 -2.51", "Si -0.60 -1.15 -3.14", "Si 0.88 1.07 -4.63", "Si 3.70 0.83 -3.10", "H -1.66 1.46 -2.41", "H -2.63 2.92 -1.43", "H -2.24 -3.11 -0.88", "H 2.55 3.22 -0.91", "H 1.64 -3.09 -1.46", "H 3.88 0.47 -0.82", "H -3.77 -0.37 -0.86", "N 4.27 2.43 -2.98", "N -0.11 2.45 -4.49", "N 4.03 0.00 -4.57", "N -2.29 -1.36 -3.01", "N 0.08 -2.71 -3.21", "N -0.06 -0.36 -4.59", "N 4.11 -0.01 -1.68", "N 1.88 1.05 -6.03", "N 2.19 3.64 -1.76", "N -2.37 3.85 -1.69", "Si 3.23 3.81 -3.11", "H -0.28 -3.33 -2.49"]}, "run_times": ["the ground state of a slab in VASP, in PBEsol and then r²SCAN and then HSE06, with its answer to a field (164 atoms): 2,479 s on 16 vCPUs (AMD EPYC).", "a core hole of a slab in VASP, in PBEsol and then r²SCAN and then HSE06, 5 runs (164 atoms): 1,118 to 1,570 s each on 16 vCPUs (AMD EPYC)."]}